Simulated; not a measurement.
{"formula": "La4PtTe2Se", "space_group": "P2/m", "property": "relaxed structure and formation energy", "method": {"name": "r²SCAN+rVV10", "program": "dft"}, "notes": ["A learned potential took the relaxation's first steps, and DFT finished it. No distortion of lower symmetry was looked for, except any that an order of spins or orbitals brings, so the crystal may be unstable against one.", "The values with spin–orbit coupling rest on a further run, with no atom moved. All the others leave it out.", "The hull is built from a list of measured and predicted phases of these elements, in the same method. Most of those were relaxed by a learned potential and then loosely by DFT, which in a few left the potential's cell as it was.", "In our tests the cohesive energies of 22 transition metals missed by 0.4 eV per atom on average, and a compound carries its elements' errors in proportion.", "The states at the Fermi level are averaged over about 0.1 eV.", "A label such as La1 counts that element's sites, in the structure's order.", "Our list of phases has no other structure of this formula, so none was compared."], "values": {"formation_energy_eV_per_atom": -1.783, "energy_above_hull_meV_per_atom": 17, "cohesive_energy_eV_per_atom": 5.63, "band_gap_eV": 0.0, "states_at_fermi_level_per_eV_per_atom": 0.61, "unenhanced_sommerfeld_coefficient_mJ_per_K2_per_mol_of_atoms": 1.44, "density_g_per_cm3": 7.25, "volume_Å3_per_atom": 31.05, "magnetic_order": "none", "formation_energy_with_spin_orbit_eV_per_atom": -1.776, "band_gap_with_spin_orbit_eV": 0.0, "states_at_fermi_level_with_spin_orbit_per_eV_per_atom": 0.63, "dimensions_of_bonding": 3, "is_polar": false, "nearest_neighbours_Å": {"La–Pt": 2.93, "La–Se": 3.04, "La–Te": 3.21}, "neighbours": {"La1": "2 Se at 3.04 Å, 1 Pt at 3.12 Å and 3 Te (2 at 3.21 and 1 at 3.26 Å)", "La2": "2 Pt at 2.93 Å, 1 Se at 3.14 Å, 3 Te (1 at 3.26 and 2 at 3.33 Å) and 1 La at 3.95 Å", "Pt": "6 La (4 at 2.93 and 2 at 3.12 Å) [octahedron, angles 85 to 95°]", "Te1": "6 La (4 at 3.21 and 2 at 3.26 Å)", "Te2": "6 La (2 at 3.26 and 4 at 3.33 Å)", "Se": "6 La (4 at 3.04 and 2 at 3.14 Å)"}, "lowest_mixture_of_other_formulas": [{"formula": "La6PtTe5", "space_group": "C2/m", "share_of_atoms": 0.6, "formation_energy_eV_per_atom": -1.743, "structure_is_from": "Alexandria"}, {"formula": "LaSe", "space_group": "Fm-3m", "share_of_atoms": 0.25, "formation_energy_eV_per_atom": -2.274, "structure_is_from": "the Materials Project"}, {"formula": "LaPt", "space_group": "Cmcm", "share_of_atoms": 0.15, "formation_energy_eV_per_atom": -1.237, "structure_is_from": "the Materials Project"}], "energy_above_that_mixture_meV_per_atom": 17}, "structure": {"cell": {"a": 7.749, "b": 4.315, "c": 7.875, "beta": 109.36}, "sites": [["La", "2m", 0.2574, 0, 0.7684], ["La", "2n", 0.2235, 0.5, 0.2142], ["Pt", "1a", 0, 0, 0], ["Te", "1f", 0, 0.5, 0.5], ["Te", "1g", 0.5, 0, 0.5], ["Se", "1e", 0.5, 0.5, 0]], "relaxed_in": "r²SCAN+rVV10", "before_relaxation": {"source": "a calculated one from the Alexandria database", "space_group": "P2/m", "cell": {"a": 7.758, "b": 4.339, "c": 7.886, "beta": 109.32}, "sites": [["La", "2m", 0.2577, 0, 0.7683], ["La", "2n", 0.2261, 0.5, 0.2166], ["Pt", "1a", 0, 0, 0], ["Te", "1f", 0, 0.5, 0.5], ["Te", "1g", 0.5, 0, 0.5], ["Se", "1e", 0.5, 0.5, 0]]}}, "notes_on_the_results": {"notes": ["Through its 3 Te and 2 Se, La1 shares edges with 8 La, and corners with 9 La (La–Se/Te–La 84 to 180°). Through its 3 Te and 1 Se, La2 shares edges with 5 La, and corners with 10 La (La–Se/Te–La 81 to 180°). That count leaves out Pt.", "The formation energy is relative to double hcp La, fcc Pt, trigonal Te and trigonal Se.", "No lower state came from starting with parallel or opposed spins."], "on_the_method": {"known_error": "On compounds with a large volume per atom in our tests, it missed measured formation enthalpies by 0.06 eV per atom and volumes by 1.7% on average. Its competing phases and elements may have used any of our builds. Put on one zero, their energies agreed within 0.13 meV per atom in nine of ten, but about one magnetic run in fifty ended in another state."}}, "run_times": {"relaxation_and_ground_state": ["The learned potential PET-MAD, first guess at the structure, which DFT may not use (8 atoms): 10 s on 4 vCPUs (AMD EPYC).", "r²SCAN+rVV10 single point, 4 runs (8 atoms): from 14 s (120 k-points, light settings) to 23 s (36 k-points, spin-polarised) on 4 vCPUs (AMD EPYC), summing to 66 s.", "r²SCAN+rVV10 single point, 9 runs: from 9 s (8 atoms, 120 k-points, spin-polarised, light settings) to 27 s (16 atoms, 4×4×4 k-mesh, spin-polarised, light settings) on 16 vCPUs (AMD EPYC), summing to 2.2 min.", "r²SCAN+rVV10 relaxation, 2 runs (8 atoms): 18 s (144 k-points, 6 steps) and 24 s (384 k-points, 4 steps) on 16 vCPUs (AMD EPYC).", "r²SCAN+rVV10 single point with band energies (8 atoms, 180 k-points, bands at 265 k-points): 19 s on 16 vCPUs (AMD EPYC).", "r²SCAN+rVV10 single point with density of states (8 atoms, 80 k-points, 640-point k-mesh for the density of states): 12 s on 16 vCPUs (AMD EPYC).", "r²SCAN+rVV10+SOC single point with density of states (8 atoms, 80 k-points, 640-point k-mesh for the density of states): 45 s on 16 vCPUs (AMD EPYC).", "Together these used 72 vCPU-minutes."]}}